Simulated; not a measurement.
{"formula": "AuCl3", "space_group": "P2_1/c", "property": "relaxed structure and ground state", "method": {"name": "r²SCAN+rVV10", "program": "dft", "spin_orbit_shift_from": {"band gap": "r²SCAN+rVV10+SOC", "formation energy": "r²SCAN+rVV10+SOC"}, "in_general": "The crystal is relaxed with density functional theory in a plane-wave PAW code, using r²SCAN+rVV10, with spin. That is r²SCAN, a meta-GGA functional, with the nonlocal rVV10 term for dispersion forces. DFT starts from a learned potential's guess (PET-MAD or PET-OMat) where that lies near the starting structure, and from the starting structure too where the guess goes far. A few collinear magnetic orders are tried wherever a moment survives, and the relaxation keeps the starting symmetry unless such an order lowers it. All this is at 0 K, for perfectly ordered crystals, without zero-point energy, spin–orbit coupling or a Hubbard U."}, "values": {"volume_Å3_per_atom": 25.63, "density_g_per_cm3": 4.91, "formation_energy_eV_per_atom": -0.455, "cohesive_energy_eV_per_atom": 2.39, "band_gap_eV": 1.4, "least_direct_gap_eV": 1.5, "formation_energy_with_spin_orbit_eV_per_atom": -0.468, "band_gap_with_spin_orbit_eV": 1.38, "magnetic_order": "none"}, "structure": {"cell": {"a": 6.447, "b": 10.945, "c": 6.273, "beta": 112.12}, "sites": [["Au", "4e", 0.0301, 0.0881, 0.239], ["Cl", "4e", 0.2112, 0.661, 0.1058], ["Cl", "4e", 0.2645, 0.0042, 0.0661], ["Cl", "4e", 0.3222, 0.1709, 0.53]], "relaxed_in": "r²SCAN+rVV10", "starting_structure": "a measured one from the Crystallography Open Database", "before_relaxation": {"space_group": "P2_1/c", "cell": {"a": 6.57, "b": 11.04, "c": 6.44, "beta": 113.3}, "sites": [["Au", "4e", 0.0415, 0.0868, 0.2337], ["Cl", "4e", 0.18, 0.662, 0.105], ["Cl", "4e", 0.258, 0.003, 0.059], ["Cl", "4e", 0.335, 0.169, 0.509]]}}, "measured": ["Measured at an unlisted temperature: a = 6.570 Å, b = 11.040 Å, c = 6.440 Å and β = 113.30° (Clark et al., Acta Crystallographica, 1958; COD 2310075). The relaxed volume is 4.4% smaller. In the measured cell, the relaxed fractional coordinates put every atom within 0.21 Å of its measured place."], "notes_on_the_results": {"notes": ["Relaxed AuCl₃: space group P2_1/c, 16 atoms in the primitive cell, 25.63 Å³ per atom, 4.91 g/cm³", "Neighbours: Au has 4 Cl at 2.26 to 2.36 Å [AuCl₄ square, angles 85 to 93°]. Cl1 has 1 Au at 2.27 Å. Cl2 has 2 Au at 2.35 and 2.36 Å (95° apart). Cl3 has 1 Au at 2.26 Å. The shortest Au–Au distance is 3.46 Å.", "The strongest bonds, judged by their lengths, form separate Au₂Cl₆ groups, and the shortest contact between those is Cl–Cl at 3.42 Å.", "DFT ends in this structure both from the starting structure and from a learned potential's guess.", "Formation energy: −0.455 eV per atom, from fcc Au (space group Fm-3m) and Cl₂ molecules.", "Magnetism: no moments survive from a start with parallel spins.", "Band gap (r²SCAN+rVV10): 1.40 eV, indirect, from the zone-boundary point k = (0.5, 0, 0) to a point near k = (0.42, 0, −0.56). The least direct gap is 1.50 eV, at a point near k = (0.56, 0, −0.22). Here k is in the reciprocal axes of the conventional cell.", "Band gap in r²SCAN+rVV10, with spin–orbit coupling: 1.38 eV, against 1.40 eV without it. With it the least direct gap is 1.48 eV.", "In r²SCAN+rVV10 the coupling lowers the formation energy by 0.013 eV per atom, to −0.468."]}, "run_times": {"this_calculation": ["r²SCAN+rVV10 single point, 3 runs (16 atoms): from 8 s (18 k-points) to 16 s (24 k-points, spin-polarised) on 4 vCPUs (AMD EPYC), summing to 40 s.", "r²SCAN+rVV10 relaxation, 4 runs (16 atoms): from 7 s (18 k-points, 6 steps) to 11 s (96 k-points, 2 steps) on 16 vCPUs (AMD EPYC), summing to 35 s.", "r²SCAN+rVV10 single point with band energies, 3 runs (16 atoms, 32 k-points): from 6 s (bands at 38 k-points) to 13 s (bands at 20 k-points) on 16 vCPUs, summing to 30 s.", "r²SCAN+rVV10+SOC single point with band energies (16 atoms, 18 k-points, bands at 14 k-points): 18 s on 16 vCPUs (AMD EPYC).", "Together these used 25 vCPU-minutes."]}}